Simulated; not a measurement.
{"formula": "LaTe", "space_group": "Fm-3m", "property": "relaxed structure and ground state", "method": {"name": "AM05", "program": "VASP 6.6.1", "in_general": "The crystal is relaxed with density functional theory in VASP, a plane-wave PAW code, using AM05, a GGA functional, with spin. DFT starts from a learned potential's guess (PET-MAD or PET-OMat) where that lies near the starting structure, and from the starting structure too where the guess goes far. A few collinear magnetic orders are tried wherever a moment survives, and the relaxation keeps the starting symmetry unless such an order lowers it. All this is at 0 K, for perfectly ordered crystals, without zero-point energy, spin–orbit coupling, a Hubbard U or long-range dispersion forces. VASP gives the energies, forces and stresses, and our own optimiser moves the atoms and the cell, with the stress corrected for the finite cutoff."}, "structure": {"cell": {"a": 6.397}, "sites": [["La", "4a", 0, 0, 0], ["Te", "4b", 0.5, 0.5, 0.5]], "relaxed_in": "AM05", "starting_structure": "a measured one from the Crystallography Open Database", "before_relaxation": {"space_group": "Fm-3m", "cell": {"a": 6.436}, "sites": [["La", "4a", 0, 0, 0], ["Te", "4b", 0.5, 0.5, 0.5]]}}, "values": {"volume_Å3_per_atom": 32.72, "density_g_per_cm3": 6.76, "formation_energy_eV_per_atom": -1.583, "band_gap_eV": 0.0, "magnetic_order": "none"}, "measured": ["Measured at an unlisted temperature: a = 6.436 Å (Ramsey et al., Inorganic Chemistry 4, 1154, 1965; COD 4344351). The relaxed volume is 1.8% smaller."], "notes_on_the_results": {"notes": ["Relaxed LaTe: space group Fm-3m, 2 atoms in the primitive cell, 32.72 Å³ per atom, 6.76 g/cm³", "Neighbours: La has 6 Te at 3.20 Å [LaTe₆ octahedron]. Te has 6 La at 3.20 Å.", "Formation energy: −1.583 eV per atom, from double hcp La (space group P6_3/mmc) and trigonal Te (space group P3_121).", "Magnetism: no moments. No lower state came from starting with parallel spins.", "Band gap (AM05): none, so it is a metal. The density of states at the Fermi level, averaged over about 0.1 eV, is 0.72 per eV per atom."]}, "run_times": {"this_calculation": ["VASP, AM05 single point, 3 runs (2 atoms, light settings): from 9 s (4×4×4 k-mesh, spin-polarised) to 12 s (9×9×9 k-mesh) on 16 vCPUs (AMD EPYC), summing to 32 s.", "The learned potential PET-OMat, finite-difference Hessian to precondition DFT's relaxation, 2 runs (2 atoms): 12 to 15 s each on 4 vCPUs (AMD EPYC).", "VASP, AM05 relaxation, 2 runs (2 atoms, 3 steps): 38 s (9×9×9 k-mesh) and 51 s (12×12×12 k-mesh) on 16 vCPUs (AMD EPYC).", "VASP, AM05 single point with band energies (2 atoms, 9×9×9 k-mesh, bands at 72 k-points): 25 s on 16 vCPUs (AMD EPYC).", "Together these used 41 vCPU-minutes."]}}